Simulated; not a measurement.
{"formula": "Mg2Fe3P", "space_group": "R-3m", "property": "altermagnetism and spin splitting", "method": {"name": "r²SCAN", "program": "dft", "known_error": "Its classing of a given order agreed with a second analysis for all 137 antiferromagnets in our tests, so it is as sure as the calculated order and structure."}, "notes": ["The remaining notes are on the crystal's structure and ground state.", "r²SCAN puts the magnetic metals Cr, Fe and Co too low in energy beside many of their compounds, so one that has been made can seem unstable, most of all where that element is among its competing phases.", "r²SCAN can give a metal moments that are too large, or that the real one lacks, and can choose the wrong order."], "structure": {"cell": {"a": 5.006, "c": 11.263}, "sites": [["Mg", "6c", 0, 0, 0.3764], ["Fe", "9d", 0.5, 0, 0.5], ["P", "3a", 0, 0, 0]], "relaxed_in": "r²SCAN", "starting_structure": "a calculated one from the Alexandria database"}, "values": {"is_altermagnet": false, "largest_spin_moment_within_a_sphere_μB": 2.42}, "ground_state": {"method": "r²SCAN", "program": "dft", "energy_above_hull_meV_per_atom": 183, "magnetic_order": "antiferromagnetic"}, "notes_on_the_results": {"notes": ["In the calculated order, spins are parallel out to 2.50 Å, and opposed in all of the Fe–Fe pairs at 4.02 Å and in none at 4.34 Å. The real crystal's pattern can be another.", "It isn't an altermagnet, since a translation takes one spin's atoms to the other's, which makes the two spins' bands the same at every k-point. None of the orders that were searched is one."]}}